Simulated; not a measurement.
{"formula": "Nd4GeO8", "space_group": "Pnma", "property": "band gap", "method": {"name": "HSE06, without phonons or spin–orbit coupling", "program": "our DFT code", "known_error": "In our tests on crystals other than halides to which it gave 4 to 6 eV, HSE06 missed 14 measured band gaps by 0.4 eV on average, nearly always too narrow, and 28 edges of absorption by as much, either way."}, "notes": ["HSE06's band edges were sought on its k-mesh, at points where the ground state's bands lie at or near their edges, and where its own levels pointed to a narrower gap. So a place that symmetry doesn't fix is usually taken from those bands, and is only rough.", "Real 4f levels can lie within the gap, and absorb light below it.", "Coordinates of k are in the reciprocal axes of the conventional cell.", "The remaining notes are on the crystal's structure and ground state.", "A measured crystal that otherwise matches it is reported with a distortion to a lower symmetry, which the calculated one lacks.", "Nd is calculated as trivalent, with its 4f electrons held in the core, so their moment and levels are left out. Its PAW file is pslibrary's, regenerated with an added f projector that was set by agreement with VASP."], "values": {"band_gap_eV": 5.14, "gap_type": "indirect, but nearly direct", "valence_top_at": "near k = (0, 0.34, 0)", "conduction_bottom_at": "Γ", "least_direct_gap_eV": 5.16, "least_direct_gap_at": "Γ"}, "structure": {"cell": {"a": 18.045, "b": 7.49, "c": 5.763}, "sites": [["Nd", "4c", 0.014, 0.25, 0.0189], ["Nd", "4c", 0.2181, 0.25, 0.0432], ["Nd", "8d", 0.1029, 0.009, 0.5225], ["Ge", "4c", 0.3083, 0.25, 0.5103], ["O", "4c", 0.1162, 0.25, 0.2712], ["O", "4c", 0.1259, 0.25, 0.7786], ["O", "4c", 0.3382, 0.25, 0.8021], ["O", "4c", 0.3826, 0.25, 0.3072], ["O", "8d", 0.006, 0.5193, 0.2585], ["O", "8d", 0.2446, 0.5615, 0.9299]], "relaxed_in": "r²SCAN", "starting_structure": "a measured one from the Crystallography Open Database"}, "ground_state": {"method": "r²SCAN", "program": "our DFT code", "energy_above_hull_meV_per_atom": 0, "band_gap_eV": 4.18, "magnetic_order_without_4f_moments": "none"}, "notes_on_the_results": {"notes": ["At their nearest, the two edges' k-points lie 0.29 Å⁻¹ apart.", "The remaining notes are on the crystal's structure and ground state.", "The crystal's relaxation began in space group Pmc2_1 with 52 atoms in the primitive cell, and ended within 0.03 Å of the higher symmetry of space group Pnma."]}, "run_times": {"this_property": ["Our DFT code, HSE06 single point with band energies (52 atoms, 8 k-points, bands at 5 k-points): 7.5 min on 32 vCPUs (AMD EPYC)."]}}